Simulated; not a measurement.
{"property": "core-level binding energies and their shifts (XPS)", "surface": "Ir(111), with a quarter layer of O in fcc hollows (2×2)", "species": "Si2Cl6 (hexachlorodisilane), after a reaction on the surface. It is split into Cl2Si (bonded to the surface's Ir and O), Cl3OSi (with O from the slab, bonded to the surface's Ir) and Cl (bonded to the surface's Ir). Within the adsorbate 1 Si–Si and 1 Si–Cl bonds opened. Within the slab 3 Ir–O bonds opened.", "structure_from": "r²SCAN+rVV10 in our DFT code relaxed it, after a search with a learned potential. That search was for the whole adsorbate and met this product on the way, so other products may lie lower, and the barrier to it wasn't calculated. In that functional it lies at -4.95 eV from the clean slab and the free adsorbate.", "series": ["Core levels of the products of the adsorption of Si2Cl6 on metals with adsorbed O, changing the metal, with its usual cover of O"], "slab": "The slab was cut from the bulk crystal, with 4 atomic layers. The lowest 2 are held at the bulk's places. Here its cell has 64 Ir, 4 O, 2 Si and 6 Cl in all, on 1.02 nm², which makes 0.98 of the added species per nm².", "definition": "A binding energy is the energy that takes one electron out of that atom's core shell, with the other electrons relaxed and the nuclei held, as in the main line of an X-ray photoelectron spectrum (XPS). It counts from the Fermi level. For a shift from a gas, the clean face's work function is added. A shift is this line less the other, so that a positive one is a higher binding energy. Its initial-state part is the change in the depth of the shell's Kohn–Sham level without a hole, and its final-state part is the rest, which is negative where the hole is better screened. Satellites, multiplets and vibrations are left out.", "method": "Plane-wave PAW DFT in VASP 6.6.1, in r²SCAN, RPBE and PBEsol, all on that one structure, with a cutoff of 450 eV, real-space projectors, Gaussian smearing of 0.15 eV, a shifted 3×3 mesh, and the Coulomb kernel cut off across the vacuum. The PAW files are Ir, O, Si_GW and Cl_GW. Each energy is the difference of two self-consistent total energies, with and without the hole (ΔSCF). The hole is spherical and has no spin, and the rest of the core is frozen. The runs have no spin. The electron goes to the Fermi level. Our own classical correction, for a charge and its mirror image with the calculated dipole, takes out the repulsion of the hole's periodic images. Charges are Bader's, from critic2, and count the hole's own. They're only a rough guide to a shift, since a hole makes its atom's basin swell, and the border between two atoms of one element moves easily. So a species' gain of Bader electrons overstates what the hole draws from the slab, most of all where its atom is bonded to the surface. A bond here is a distance within about 0.4 Å of the sum of two covalent radii.", "scale": "The calculation gives only differences, so each functional is made to match one measured line of each element, which no shift depends on: Si 2p3/2 at 107.1 eV in SiH4 gas (our estimate from the 107.3 eV that Ozaki et al., 2016 give for Si 2p, which we take for the doublet's centre); Cl 2p3/2 at 207.39 eV in HCl gas (as given by Beach, 1985); O 1s at 539.9 eV in H2O gas (as given by Ozaki et al., 2016); Ir 4f7/2 at 60.8 eV from the Fermi level in iridium (as given by the X-Ray Data Booklet).", "known_errors": "Our lab check was on faces of metals, clean and with atoms or small molecules. r²SCAN missed 19 measured shifts of the substrate's own top atoms by 0.07 eV on average, or 20% of their mean size (RPBE by 0.06 eV and PBEsol by 0.06 eV), and by 0.1 at most, and had the right sign in 15 of the 15 of 0.2 eV or more. It missed 34 binding energies by 0.20 eV on average, or 0.05% (RPBE by 0.26 eV and PBEsol by 0.27 eV), and by 0.7 at most. In a change of those from one species or surface to another it missed by 0.29 eV, or 23% of the changes' mean size. That met our own marks. It had no case like this one, with such a species on this sort of substrate, so these values' errors may be larger. On the molecules by which we chose the PAW files, r²SCAN's shifts differed on average from those of all-electron PySCF, whose whole core relaxes, by 0.18 eV for Si (7%; 6 molecules; 0.11 eV in the final-state part alone), 0.09 eV for Cl (3%; 7 molecules; 0.03 eV in the final-state part alone) and 0.03 eV for O (2%; 8 molecules; 0.05 eV in the final-state part alone). No all-electron calculation has tested the frozen core of Ir. In tests on Al, Cu or Ru, a line moved by 0.02 eV on average and 0.07 at most with the holes twice as far apart, at the same coverage (6 holes, in PBEsol); by 0.01 eV on average and 0.02 at most with a finer k-mesh (6 holes, in PBEsol); by 0.04 eV on average and 0.14 at most with a cutoff of 600 eV and exact projectors (6 holes, in r²SCAN). At the top of a tall species the holes' distance moved one by 0.11 eV. No thicker slab of a metal was tested. No shift of a surface species from a free molecule was checked against measurements, and such a one also has the error of the face's vacuum level. The lines are for this coverage, and include the field of the species in the other cells. In three PBEsol tests outside metals, a quarter of the coverage moved a line by 0.14 to 0.37 eV, or 14 to 27% of the species' change to the vacuum level. A line also depends on its structure: bonds 0.02 Å shorter moved one molecule's Hf 4f by 0.22 eV.", "substrate": {"about": "Its own lines are of a hole in a supercell of 64 atoms of the bulk crystal, at the slab's calculated lattice. The scales' crystals have lattices of their own, so even a pure metal's line can differ a little from the one that sets its scale.", "binding_energy_eV": {"Ir 4f7/2": {"r²SCAN": 60.81, "RPBE": 60.81, "PBEsol": 60.81}}, "clean_face's_work_function_eV": {"r²SCAN": 5.71, "RPBE": 5.47, "PBEsol": 5.73}, "work_function_with_the_species_in_r²SCAN_eV": 5.52}, "lines": [{"line": "Si 2p3/2", "atom": "Si1", "which_is": "Si in Cl2Si, bonded to 2 Cl, and to O and Ir of the surface", "atoms_like_it_with_itself": 1, "bond_lengths_ang": {"Cl": [2.04, 2.2], "surface O": [1.65], "surface Ir": [2.3]}, "height_over_the_clean_face's_outermost_heavy_atom_ang": 1.1, "binding_energy_eV": {"r²SCAN": 101.47, "RPBE": 101.42, "PBEsol": 101.42}, "shifts": [{"from": "free Si2Cl6's Si bonded to 3 Cl and Si", "eV": {"r²SCAN": -2.0, "RPBE": -2.06, "PBEsol": -1.89}, "initial-state_part_in_r²SCAN_eV": 0.12, "final-state_part_in_r²SCAN_eV": -2.12}], "in_r²SCAN": {"bader_charge_without_and_with_the_hole_e": [2.52, 1.79], "species'_gain_of_bader_electrons_with_the_hole": 1.3, "correction_for_the_hole's_images_already_included_eV": -0.02}}, {"line": "Cl 2p3/2", "atom": "Cl2", "which_is": "Cl, bonded to Ir of the surface", "atoms_like_it_with_itself": 1, "bond_lengths_ang": {"surface Ir": [2.31]}, "height_over_the_clean_face's_outermost_heavy_atom_ang": 1.1, "binding_energy_eV": {"r²SCAN": 196.94, "RPBE": 197.08, "PBEsol": 197.13}, "shifts": [{"from": "free Si2Cl6's Cl bonded to Si", "eV": {"r²SCAN": -3.8, "RPBE": -3.79, "PBEsol": -3.56}, "initial-state_part_in_r²SCAN_eV": -0.77, "final-state_part_in_r²SCAN_eV": -3.03}], "in_r²SCAN": {"bader_charge_without_and_with_the_hole_e": [-0.41, 0.05], "species'_gain_of_bader_electrons_with_the_hole": 0.64, "correction_for_the_hole's_images_already_included_eV": -0.01}}, {"line": "Si 2p3/2", "atom": "Si3", "which_is": "Si in Cl3Si, bonded to 3 Cl, and to O of the surface", "atoms_like_it_with_itself": 1, "bond_lengths_ang": {"Cl": [2.01, 2.02, 2.08], "surface O": [1.6]}, "height_over_the_clean_face's_outermost_heavy_atom_ang": 2.5, "binding_energy_eV": {"r²SCAN": 103.1, "RPBE": 102.91, "PBEsol": 102.84}, "shifts": [{"from": "free Si2Cl6's Si bonded to 3 Cl and Si", "eV": {"r²SCAN": -0.37, "RPBE": -0.58, "PBEsol": -0.48}, "initial-state_part_in_r²SCAN_eV": 0.99, "final-state_part_in_r²SCAN_eV": -1.36}], "in_r²SCAN": {"bader_charge_without_and_with_the_hole_e": [3.0, 2.51], "species'_gain_of_bader_electrons_with_the_hole": 0.81, "correction_for_the_hole's_images_already_included_eV": -0.08}}, {"line": "Cl 2p3/2", "atom": "Cl4", "which_is": "Cl in Cl2Si, bonded to Si, and to Ir of the surface", "atoms_like_it_with_itself": 1, "bond_lengths_ang": {"Si": [2.2], "surface Ir": [2.45]}, "height_over_the_clean_face's_outermost_heavy_atom_ang": 1.2, "binding_energy_eV": {"r²SCAN": 198.82, "RPBE": 198.86, "PBEsol": 198.88}, "shifts": [{"from": "free Si2Cl6's Cl bonded to Si", "eV": {"r²SCAN": -1.93, "RPBE": -2.01, "PBEsol": -1.81}, "initial-state_part_in_r²SCAN_eV": 0.74, "final-state_part_in_r²SCAN_eV": -2.67}], "in_r²SCAN": {"bader_charge_without_and_with_the_hole_e": [-0.59, -0.04], "species'_gain_of_bader_electrons_with_the_hole": 0.71, "correction_for_the_hole's_images_already_included_eV": -0.02}}, {"line": "Cl 2p3/2", "atom": "Cl5", "which_is": "Cl in Cl3Si, bonded to Si", "atoms_like_it_with_itself": 2, "bond_lengths_ang": {"Si": [2.01]}, "height_over_the_clean_face's_outermost_heavy_atom_ang": 4.3, "doubt": "The hole draws much of an electron from the slab, although it lies over 4 Å above the surface. That state may be weak in a spectrum, whose main line would then lie higher.", "binding_energy_eV": {"r²SCAN": 200.02, "RPBE": 200.03, "PBEsol": 199.96}, "shifts": [{"from": "free Si2Cl6's Cl bonded to Si", "eV": {"r²SCAN": -0.73, "RPBE": -0.84, "PBEsol": -0.73}, "initial-state_part_in_r²SCAN_eV": 0.41, "final-state_part_in_r²SCAN_eV": -1.14}], "in_r²SCAN": {"bader_charge_without_and_with_the_hole_e": [-0.72, -0.03], "species'_gain_of_bader_electrons_with_the_hole": 0.66, "correction_for_the_hole's_images_already_included_eV": -0.3}}, {"line": "Cl 2p3/2", "atom": "Cl6", "which_is": "Cl in Cl3Si, bonded to Si, and to Ir of the surface", "atoms_like_it_with_itself": 1, "bond_lengths_ang": {"Si": [2.08], "surface Ir": [2.67]}, "height_over_the_clean_face's_outermost_heavy_atom_ang": 1.5, "binding_energy_eV": {"r²SCAN": 199.59, "RPBE": 199.6, "PBEsol": 199.57}, "shifts": [{"from": "free Si2Cl6's Cl bonded to Si", "eV": {"r²SCAN": -1.16, "RPBE": -1.26, "PBEsol": -1.12}, "initial-state_part_in_r²SCAN_eV": 1.04, "final-state_part_in_r²SCAN_eV": -2.2}], "in_r²SCAN": {"bader_charge_without_and_with_the_hole_e": [-0.67, -0.05], "species'_gain_of_bader_electrons_with_the_hole": 0.5, "correction_for_the_hole's_images_already_included_eV": -0.06}}, {"line": "Cl 2p3/2", "atom": "Cl7", "which_is": "Cl in Cl2Si, bonded to Si", "atoms_like_it_with_itself": 1, "bond_lengths_ang": {"Si": [2.04]}, "height_over_the_clean_face's_outermost_heavy_atom_ang": 2.5, "binding_energy_eV": {"r²SCAN": 198.74, "RPBE": 198.79, "PBEsol": 198.77}, "shifts": [{"from": "free Si2Cl6's Cl bonded to Si", "eV": {"r²SCAN": -2.01, "RPBE": -2.07, "PBEsol": -1.91}, "initial-state_part_in_r²SCAN_eV": -0.21, "final-state_part_in_r²SCAN_eV": -1.8}], "in_r²SCAN": {"bader_charge_without_and_with_the_hole_e": [-0.73, -0.02], "species'_gain_of_bader_electrons_with_the_hole": 0.78, "correction_for_the_hole's_images_already_included_eV": -0.08}}, {"line": "O 1s", "atom": "O8", "which_is": "surface O bonded to 2 Si of the species", "atoms_like_it_with_itself": 1, "bond_lengths_ang": {"species Si": [1.6, 1.65]}, "height_over_the_clean_face's_outermost_heavy_atom_ang": 1.8, "binding_energy_eV": {"r²SCAN": 531.83, "RPBE": 531.74, "PBEsol": 531.86}, "in_r²SCAN": {"bader_charge_without_and_with_the_hole_e": [-1.62, -0.94], "correction_for_the_hole's_images_already_included_eV": -0.07}}, {"line": "Ir 4f7/2", "atom": "Ir9", "which_is": "surface Ir bonded to 9 Ir, and to Cl of the species", "atoms_like_it_with_itself": 3, "bond_lengths_ang": {"Ir": "2.69 to 2.76", "species Cl": [2.45]}, "height_over_the_clean_face's_outermost_heavy_atom_ang": -1.2, "binding_energy_eV": {"r²SCAN": 60.49, "RPBE": 60.5, "PBEsol": 60.51}, "shifts": [{"from": "the substrate's own line", "eV": {"r²SCAN": -0.32, "RPBE": -0.31, "PBEsol": -0.3}, "initial-state_part_in_r²SCAN_eV": -0.35, "final-state_part_in_r²SCAN_eV": 0.03}], "in_r²SCAN": {"bader_charge_without_and_with_the_hole_e": [0.08, -0.09], "range_of_the_like_atoms'_initial-state_shifts_from_this_one_eV": [-0.1, 0.11], "correction_for_the_hole's_images_already_included_eV": 0.0}}, {"line": "Ir 4f7/2", "atom": "Ir10", "which_is": "surface Ir bonded to 9 Ir, and to Si of the species", "atoms_like_it_with_itself": 1, "bond_lengths_ang": {"Ir": "2.69 to 2.75", "species Si": [2.3]}, "height_over_the_clean_face's_outermost_heavy_atom_ang": -1.2, "binding_energy_eV": {"r²SCAN": 60.62, "RPBE": 60.61, "PBEsol": 60.59}, "shifts": [{"from": "the substrate's own line", "eV": {"r²SCAN": -0.19, "RPBE": -0.2, "PBEsol": -0.21}, "initial-state_part_in_r²SCAN_eV": -0.42, "final-state_part_in_r²SCAN_eV": 0.23}], "in_r²SCAN": {"bader_charge_without_and_with_the_hole_e": [-0.53, -0.66], "correction_for_the_hole's_images_already_included_eV": 0.0}}], "agreement_of_the_functionals": {"shifts_whose_sign_they_agree_on": 9, "shifts_whose_sign_they_disagree_on": 0, "their_mean_span": "0.14 eV, or 10% of the shifts' mean size"}, "clean_face's_top_atoms'_binding_energies_in_r²SCAN_eV": ["O bonded to 3 Ir, 0.0 Å deep: 530.22", "Ir bonded to O and 9 Ir, 1.2 Å deep: 60.71", "Ir bonded to 9 Ir, 1.3 Å deep: 60.08", "Ir bonded to 12 Ir, 3.4 Å deep: 60.88"], "structure": {"about": "In Å, with z along the outward normal. The atoms with lines are numbered, and the rest of the species and the slab's nearest atoms follow.", "cell_ang": [[10.844, 0.0, 0.0], [-5.422, 9.391, 0.0], [0.0, 0.0, 23.0]], "atoms": ["Si1 0.00 0.00 0.00", "Cl2 3.32 -0.06 0.03", "Si3 -0.21 2.86 1.38", "Cl4 -2.19 -0.22 0.15", "Cl5 0.49 2.97 3.27", "Cl6 0.68 4.44 0.37", "Cl7 0.53 -1.40 1.39", "O8 0.20 1.47 0.72", "Ir9 -2.22 -0.22 -2.30", "Ir10 0.47 -0.22 -2.24", "Cl -2.20 3.17 1.35", "Ir 3.19 -0.21 -2.27", "Ir 0.50 4.43 -2.29", "Ir -0.87 0.54 -4.50", "Ir 1.80 -2.57 -2.28", "Ir -0.82 -2.59 -2.29", "Ir -2.21 -1.78 -4.51", "Ir -3.57 0.55 -4.52", "Ir -4.93 -0.29 -2.29", "Ir -0.89 2.15 -2.37", "Ir -3.64 -2.55 -2.29", "Ir -3.53 2.18 -2.29", "Ir 0.49 -1.79 -4.50", "Ir 1.85 0.54 -4.49", "Ir 1.87 2.14 -2.37", "O -4.91 1.33 -1.07", "O -2.25 -3.35 -1.04", "Ir 4.53 2.17 -2.29", "O 3.22 -3.35 -1.05"]}, "run_times": ["the ground state of a slab in VASP, in PBEsol and then RPBE and then r²SCAN (76 atoms): 2,792 s on 16 vCPUs (Intel Xeon).", "a core hole of a slab in VASP, in PBEsol and then RPBE and then r²SCAN, 10 runs (76 atoms): 1,628 to 3,848 s each on 16 vCPUs (AMD EPYC, Intel Xeon)."]}